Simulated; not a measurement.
{"formula": "Y4PdIn", "space_group": "F-43m", "property": "electric field gradients and quadrupole couplings", "method": {"name": "r²SCAN", "program": "our DFT code", "known_error": "In our tests on 74 crystals, none a known magnet or with a U, 83 quadrupole couplings lay typically 10% from the measured ones, but small ones can be far off, and in four salts with nearly degenerate d orbitals Fe's Mössbauer splittings were mostly 1.6 to 3 times too large."}, "notes": ["The gradients are for atoms at rest. Vzz is the tensor's principal value of largest size. A coupling is the size of eQVzz/h, for the isotope's tabulated quadrupole moment Q (Stone, IAEA, INDC(NDS)-0833, 2021). A site's number counts its element's sites in the structure's order.", "Spin–orbit coupling is left out, which can move the gradients at and beside In. In our tests it moved some heavy elements' by next to nothing, and Bi's in Bi₂Se₃ by over half.", "The gradient at Pd is what is left of large parts that cancel. In our repeats of gradients over 0.3 × 10²¹ V/m² that passed our other checks, our DFT code's and VASP's sizes differed by over a quarter at 3 of 36 sites of Pd and 12 of 55 of Pt.", "The gradients are those of the magnetic state, whose order, uneven filling of the orbitals or slight distortion can give a site a gradient or an asymmetry that the structure's symmetry forbids. Where it makes a site's atoms differ, the largest is given. An NQR line leaves out the hyperfine field of that order, which would split it."], "caution": "Some of these results are doubtful; see the notes after them.", "structure": {"cell": {"a": 13.792}, "sites": [["Y", "16e", 0.1029, 0.1029, 0.1029], ["Y", "24f", 0.314, 0, 0], ["Y", "24g", 0.5601, 0.25, 0.25], ["Pd", "16e", 0.8941, 0.8941, 0.8941], ["In", "16e", 0.334, 0.334, 0.334]], "relaxed_in": "r²SCAN", "starting_structure": "a calculated one from the Alexandria database"}, "values": {"sites": {"Y1": {"Vzz_1e21_V_per_m2": 0.87, "asymmetry": 0.0}, "Y2": {"Vzz_1e21_V_per_m2": 1.88, "asymmetry": 0.66}, "Y3": {"Vzz_1e21_V_per_m2": -5.39, "asymmetry": 0.27}, "Pd": {"Vzz_1e21_V_per_m2": 14.6, "asymmetry": 0.0, "isotope": "105Pd", "quadrupole_coupling_size_MHz": 234, "highest_NQR_line_MHz": 70.1}, "In": {"Vzz_1e21_V_per_m2": 11.9, "asymmetry": 0.0, "Vzz_axis": "along ⟨111⟩", "isotope": "115In", "quadrupole_coupling_size_MHz": 221, "highest_NQR_line_MHz": 36.9}}}, "ground_state": {"method": "r²SCAN", "program": "our DFT code", "energy_above_hull_meV_per_atom": 5, "magnetic_order": "ferromagnetic", "kind_of_order_is_decided_in_this_method": false}, "notes_on_the_results": {"notes": ["Among the atoms of In, Vzz lies along 4 different directions.", "By Löwdin's projections, In's p orbital along the axis of Vzz holds 0.72 electrons, and the two across it 0.94 each on average. These counts move charge from anions to cations, so they compare only between sites with like neighbours, and to about 0.03 electron. In our tests such counts followed large changes of a gradient, but not always those of about 10%.", "At Y1, Y2, Y3 and Pd, a coarser mesh of k-points may change the gradient by up to a quarter, or by 0.04 × 10²¹ V/m² where it is small.", "The remaining notes are on the crystal's structure and ground state.", "The magnetic order is undecided, since the lowest states are too close to rank with confidence. DFT often gives a metal weak moments that the real one lacks, so this one's may not be real."]}, "run_times": {"this_property": ["Our DFT code, r²SCAN single point with electric field gradients, 2 runs (24 atoms, spin-polarised): 88 s (5×5×5 k-mesh) and 3.8 min (7×7×7 k-mesh) on 16 vCPUs (Intel Xeon).", "Our DFT code, r²SCAN single point (24 atoms, 5×5×5 k-mesh, spin-polarised): 43 s on 16 vCPUs (AMD EPYC).", "Together these used 95 vCPU-minutes."]}}